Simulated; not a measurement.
{"formula": "In2O3", "space_group": "Ia-3", "property": "relaxed structure and ground state", "method": {"name": "r²SCANh", "program": "dft", "in_general": "The crystal is relaxed with density functional theory in a plane-wave PAW code, using r²SCANh, a hybrid of r²SCAN with a tenth of exact exchange, with spin. DFT starts from a learned potential's guess (PET-MAD or PET-OMat) where that lies near the starting structure, and from the starting structure too where the guess goes far. A few collinear magnetic orders are tried wherever a moment survives, and the relaxation keeps the starting symmetry unless such an order lowers it. All this is at 0 K, for perfectly ordered crystals, without zero-point energy, spin–orbit coupling, a Hubbard U or long-range dispersion forces. Here r²SCAN relaxes each crystal first and searches its magnetic orders. r²SCANh then relaxes it again on a coarser k-mesh, and its energy is corrected to the usual mesh by the change that r²SCAN shows between the two. That leaves an error of about 2 meV per atom in an insulator, and up to 20 in a metal. Where both functionals give a crystal no moments and a gap of over 0.15 eV, and r²SCAN shows that the coarser mesh displaces its structure, that is corrected in the same way."}, "structure": {"cell": {"a": 10.122}, "sites": [["In", "8a", 0, 0, 0], ["In", "24d", 0.2839, 0, 0.25], ["O", "48e", 0.0954, 0.1401, 0.6321]], "relaxed_in": "r²SCANh", "starting_structure": "a measured one from the Crystallography Open Database", "before_relaxation": {"space_group": "Ia-3", "cell": {"a": 10.117}, "sites": [["In", "8a", 0, 0, 0], ["In", "24d", 0.2837, 0, 0.25], ["O", "48e", 0.0942, 0.1412, 0.6296]]}}, "values": {"volume_Å3_per_atom": 12.96, "density_g_per_cm3": 7.11, "formation_energy_eV_per_atom": -1.853, "band_gap_eV": 2.5, "least_direct_gap_eV": 2.5, "magnetic_order": "none"}, "measured": ["Measured at an unlisted temperature: a = 10.117 Å (Marezio, Acta Crystallographica, 1966; COD 2310009). The relaxed volume is 0.1% larger. In the measured cell, the relaxed fractional coordinates put every atom within 0.03 Å of its measured place."], "notes_on_the_results": {"notes": ["Relaxed In₂O₃: space group Ia-3, 40 atoms in the primitive cell, 12.96 Å³ per atom, 7.11 g/cm³", "Neighbours: In1 has 6 O at 2.18 Å [InO₆ octahedron, angles 81 to 99°]. In2 has 6 O (2 at 2.13, 2 at 2.20 and 2 at 2.22 Å). O has 4 In at 2.13 to 2.22 Å. The shortest In–In distance is 3.34 Å.", "Formation energy: −1.853 eV per atom, from tetragonal In (space group I4/mmm) and O₂ molecules.", "Magnetism: no moments.", "r²SCAN had relaxed the crystal to 13.10 Å³ per atom.", "Band gap (r²SCANh): 2.50 eV, direct, at Γ. On this structure r²SCAN's gap is 1.72 eV, and direct."]}, "run_times": {"this_calculation": ["The learned potential PET-MAD, first guess at the structure, which DFT may not use (40 atoms): 16 s on 4 vCPUs (Intel Xeon).", "r²SCAN single point, 2 runs (40 atoms, 3×3×3 k-mesh): 13 s and 43 s (spin-polarised) on 4 vCPUs.", "r²SCAN single point (40 atoms, 5×5×5 k-mesh): 3 s on one H100 GPU.", "r²SCAN single point (40 atoms, 5×5×5 k-mesh): 7 s on 16 vCPUs (AMD EPYC).", "r²SCAN relaxation (40 atoms, 3×3×3 k-mesh, 6 steps): 6 s on one H100 GPU.", "r²SCANh relaxation (40 atoms, 3×3×3 k-mesh, 4 steps): 2.0 min on 32 vCPUs (AMD EPYC).", "r²SCAN single point with band energies (40 atoms, 3×3×3 k-mesh, bands at 25 k-points): 21 s on 16 vCPUs (AMD EPYC).", "r²SCAN single point with band energies (40 atoms, 3×3×3 k-mesh, bands at 2 k-points): 15 s on 4 vCPUs (AMD EPYC).", "r²SCANh single point with band energies (40 atoms, 3×3×3 k-mesh, bands at 1 k-point): 59 s on 32 vCPUs (AMD EPYC).", "Together these used 1.8 vCPU-hours and 8 s of an H100."]}}